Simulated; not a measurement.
{"formula": "AlGeBr5", "space_group": "Cc", "property": "Bader charges", "method": {"name": "r²SCAN+rVV10, with Bader's analysis of the density", "program": "our DFT code", "known_error": "In our tests on over 100 crystals, our DFT code's and VASP's mean charges of an element differed by 0.01 e in the median, and by about 0.3 e at most, in perchlorates, where our DFT code's match a calculation with all the electrons."}, "notes": ["Sites are numbered by element in the order of the structure's list, and are given only where an element's atoms differ by 0.05 e or more.", "A Bader charge is not an oxidation state: in a salt it's usually smaller, and in an alloy it also counts how the atoms share the space.", "Our own script averages the atoms' charges, and gives any maximum of the density on a bond between two like atoms of a non-metal or metalloid to those atoms.", "The remaining notes are on the crystal's structure and ground state.", "The gap of a halide in r²SCAN+rVV10 is typically 25 to 35% too narrow, by our tests."], "caution": "The crystal's structure or ground state is in some doubt; see the notes after the results.", "structure": {"cell": {"a": 11.198, "b": 9.168, "c": 10.116, "beta": 116.74}, "sites": [["Al", "4a", 0, 0.1879, 0], ["Ge", "4a", 0.2522, 0.2087, 0.7304], ["Br", "4a", 0.0852, 0.3001, 0.5077], ["Br", "4a", 0.1273, 0.3124, 0.9101], ["Br", "4a", 0.1442, 0.0614, 0.2156], ["Br", "4a", 0.3382, 0.4479, 0.3204], ["Br", "4a", 0.4198, 0.1231, 0.5941]], "relaxed_in": "r²SCAN+rVV10", "starting_structure": "a calculated one from the Alexandria database"}, "values": {"mean_charges_e": {"Al": 2.35, "Ge": 1.02, "Br": -0.67}, "charges_of_unlike_sites_e": {"Br1": -0.48, "Br2": -0.73, "Br3": -0.69, "Br4": -0.77, "Br5": -0.71}, "mean_basin_volumes_Å3": {"Al": 5.5, "Ge": 21.2, "Br": 39.8}}, "ground_state": {"method": "r²SCAN+rVV10", "program": "our DFT code", "energy_above_hull_meV_per_atom": 51, "magnetic_order": "none"}, "notes_on_the_results": {"notes": ["The basins leave out 3% of the cell, where the density is under 0.001 electrons per bohr³.", "The remaining notes are on the crystal's structure and ground state.", "The crystal's relaxation moved far from the starting structure."]}, "run_times": {"this_property": ["Our DFT code, r²SCAN+rVV10 single point with Bader charges (14 atoms, 98 k-points): 19 s on 16 vCPUs (Intel Xeon)."]}}